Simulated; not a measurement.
{"formula": "Cu2In2TeS3", "space_group": "C2", "property": "band gap under pressure", "method": {"name": "r²SCAN, from cells of slightly less and more volume with the shape and atoms relaxed, at 0 K", "program": "dft", "known_error": "In our tests of r²SCAN on nine mostly stiff crystals without moments, the gap's dE/d ln V was on average 1.0 eV from the measured one and its dE/dP 7 meV per GPa, though a soft crystal's error per GPa can be many times that."}, "notes": ["The remaining notes are on the crystal's structure and ground state.", "The ground state's two gaps alone don't show whether spin–orbit coupling has inverted the bands.", "r²SCAN puts Cu's and Ag's filled d levels too high, so such a compound's gap is typically 0.6 to 1.1 eV too narrow, and can close."], "caution": "Some of these results are doubtful; see the notes after them.", "structure": {"cell": {"a": 12.778, "b": 5.715, "c": 5.678, "beta": 116.22}, "sites": [["Cu", "4c", 0.1382, 0, 0.415], ["In", "4c", 0.1297, 0.4597, 0.8648], ["Te", "2a", 0, 0.7695, 0], ["S", "2b", 0, 0.1974, 0.5], ["S", "4c", 0.2498, 0.7282, 0.7255]], "relaxed_in": "r²SCAN", "starting_structure": "a calculated one from the Open Quantum Materials Database"}, "values": {"gap_slope_with_pressure_meV_per_GPa": 39.8, "gap_slope_with_log_volume_eV": -2.62, "least_direct_gap_slope_with_log_volume_eV": -2.62, "hydrostatic_bulk_modulus_GPa": 65.7}, "ground_state": {"method": "r²SCAN", "program": "dft", "energy_above_hull_meV_per_atom": 29, "band_gap_eV": 0.34, "band_gap_with_spin_orbit_eV": 0.32, "magnetic_order": "none"}, "notes_on_the_results": {"notes": ["With 1% less and more volume (steps of 0.01 in ln V), and the shape and atoms relaxed, the pressure changes by +0.67 and −0.64 GPa, which is a bulk modulus of 65.7 GPa. Each 1% of volume changes a by 0.34%, b by 0.31% and c by 0.36%, and the angles too.", "The r²SCAN gap changes by +27 meV when squeezed and by −26 meV when stretched, so dE/d ln V is −2.62 eV and dE/dP is 39.8 meV per GPa.", "The gap stays direct, so the least direct gap has nearly the same slope.", "Spin–orbit coupling may invert the bands, and these values, which leave it out, could then be far off."]}, "run_times": {"this_property": ["r²SCAN relaxation in a fixed cell, 7 runs (8 atoms, 200 k-points): from 11 s (1 step) to 21 s (5 steps) on 16 vCPUs (AMD EPYC), summing to 1.8 min.", "r²SCAN single point with band energies, 3 runs (8 atoms, bands at 49 k-points): from 23 s to 24 s (both of those: 128 k-points) on 4 vCPUs (AMD EPYC), summing to 70 s.", "Together these used 33 vCPU-minutes."]}}